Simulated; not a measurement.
{"formula": "HoRhIn5", "space_group": "P4/mmm", "property": "relaxed structure and formation energy", "method": {"name": "r²SCAN", "program": "our DFT code", "known_error": "On compounds of trivalent lanthanides with 4f in the core in our tests, it missed measured volumes by 1.5% and five formation enthalpies by 0.1 eV per atom on average. Its competing phases and elements may have used one too. Put on one zero, their energies agreed within 0.13 meV per atom in nine of ten, but about one magnetic run in fifty ended in another state."}, "notes": ["A learned potential took the relaxation's first steps, and DFT finished it. No distortion of lower symmetry was looked for, except any that an order of spins or orbitals brings, so the crystal may be unstable against one.", "The hull is built from a list of measured and predicted phases of these elements, in the same method. Most of those were relaxed by a learned potential and then loosely by DFT, which in a few left the potential's cell as it was.", "The states at the Fermi level are averaged over about 0.1 eV.", "A label such as In1 counts that element's sites, in the structure's order.", "The formation energy is relative to hcp Ho (taken without spin, though weak 5d moments would lower it by about 20 meV per atom), fcc Rh and tetragonal In.", "Our list of phases has no other structure of this formula, so none was compared.", "Ho is calculated as trivalent, with its 4f electrons held in the core, so their moment and levels are left out. Its PAW file is pslibrary's, regenerated with an added f projector that was set by agreement with VASP.", "Holding 4f in the core leaves false steps in formation energy from one lanthanide to the next. The energy above the hull mostly cancels these steps. A frozen 4f shell overstates the lanthanides' contraction. In our r²SCAN tests against measured cells, insulators' volumes were typically 2% too large with Pr or Nd and 1 to 2% too small with Dy to Tm, against 0.5% too large with Y, La or Lu."], "structure": {"cell": {"a": 4.618, "c": 7.416}, "sites": [["Ho", "1a", 0, 0, 0], ["Rh", "1b", 0, 0, 0.5], ["In", "1c", 0.5, 0.5, 0], ["In", "4i", 0, 0.5, 0.3005]], "relaxed_in": "r²SCAN", "before_relaxation": {"source": "a calculated one from the Materials Project", "space_group": "P4/mmm", "cell": {"a": 4.63, "c": 7.407}, "sites": [["Ho", "1a", 0, 0, 0], ["Rh", "1b", 0, 0, 0.5], ["In", "1c", 0.5, 0.5, 0], ["In", "4i", 0, 0.5, 0.3002]]}}, "values": {"formation_energy_eV_per_atom": -0.534, "energy_above_hull_meV_per_atom": 0, "band_gap_eV": 0.0, "states_at_fermi_level_per_eV_per_atom": 0.29, "unenhanced_sommerfeld_coefficient_mJ_per_K2_per_mol_of_atoms": 0.68, "density_g_per_cm3": 8.84, "volume_Å3_per_atom": 22.6, "magnetic_order_without_4f_moments": "none", "dimensions_of_bonding": 3, "is_polar": false, "nearest_neighbours_Å": {"Rh–In": 2.74, "In–In": 2.96, "Ho–In": 3.21}, "neighbours": {"Ho": "12 In (8 at 3.21 and 4 at 3.27 Å)", "Rh": "8 In at 2.74 Å [cube]", "In1": "8 In at 3.21 Å and 4 Ho at 3.27 Å [cuboctahedron]", "In2": "2 Rh at 2.74 Å, 7 In (1 at 2.96, 2 at 3.21 and 4 at 3.27 Å) and 2 Ho at 3.21 Å"}, "shortest_distances_of_other_pairs_Å": {"Ho–Rh": 3.71}, "lowest_mixture_of_other_formulas": [{"formula": "Ho2RhIn8", "space_group": "P4/mmm", "share_of_atoms": 0.668, "formation_energy_eV_per_atom": -0.529, "structure_is_by_analogy": true}, {"formula": "RhIn3", "space_group": "P4_2/mnm", "share_of_atoms": 0.247, "formation_energy_eV_per_atom": -0.392, "structure_is_from": "the Materials Project"}, {"formula": "Ho20Rh19In40", "space_group": "P-4m2", "share_of_atoms": 0.084, "formation_energy_eV_per_atom": -0.725, "structure_is_from": "the Materials Project"}], "energy_above_that_mixture_meV_per_atom": -22}, "notes_on_the_results": {"notes": ["The relaxed crystal is itself among the listed phases, one from the Materials Project, and the Materials Project or the COD lists a sample in its space group.", "No lower state came from starting with parallel or opposed spins."]}, "run_times": {"relaxation_and_ground_state": ["The learned potential PET-OMat, first guess at the structure, which DFT may not use (7 atoms): 8 s on 4 vCPUs (Intel Xeon).", "Our DFT code, r²SCAN single point, 10 runs: from 6 s (7 atoms, 192 k-points, light settings) to 31 s (14 atoms, 96 k-points, spin-polarised, light settings) on 4 vCPUs (AMD EPYC), summing to 2.9 min.", "Our DFT code, r²SCAN relaxation (7 atoms, 256 k-points, 4 steps): 21 s on 4 vCPUs (AMD EPYC).", "Our DFT code, r²SCAN single point with band energies (7 atoms, 294 k-points, bands at 129 k-points): 19 s on 4 vCPUs (AMD EPYC).", "Together these used 15 vCPU-minutes."]}}